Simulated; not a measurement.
{"material": "amorphous SiO₂/largely crystalline HfO₂ with an oxide layer of 75% W and 25% Yb", "family": "dipole layers between amorphous silica and largely crystalline hafnia", "design": {"dopant": "W", "codopant": "Yb", "share": 25}, "added_cations_1e14_per_cm2": {"W": 5.44, "Yb": 1.81}, "method": "Learned potentials made this structure. NEP89 quenched the two films, and PET-MAD relaxed them, and then, with every mass set to 25 u, melted the middle of the stack at 5000 K, held it at 3200 K for 4.5 ps, cooled it to 1400 K in 9 ps and then to 100 K, and relaxed it. r²SCAN in VASP at 420 eV (PAW, Γ point, dipole correction) then relaxed it for up to 12 steps, towards 0.12 eV/Å. Atoms tagged 0 stayed where the potentials put them, and those tagged 2 moved as one body. A threshold shift is the vacuum step of a blank, which is the same stack with a layer of HfO₂, less this stack's. The learned potential is poor for open 4f shells, so it melted Lu in place of Yb, and only the DFT relaxation tells the two apart. There Yb is trivalent, with its 4f electrons held in the core, so their levels are left out of the gap. Our DFT code has no PAW file of Eu, Gd or Yb with 4f in the core, so VASP calculated these cells. The undoped ones are our DFT code's.", "check_against_measurements": "This method missed its check: for six elements, differences between mean shifts were 0.32 V off, where 0.25 was allowed and predicting no change gives 0.44. That supports a large change's direction, and not its size. The other quantities are unchecked. No measured shift was compared for W. No measured shift was compared for Yb.", "limits": "There is no silicon channel, gate metal or fixed charge, and the layer was put at the interface by hand. The potentials have no explicit long-range electrostatics. PET-MAD's energies favour large dipoles more than r²SCAN's do, so it probably exaggerates differences between layers. The slab's free faces can set its gap. The melt's height is fixed by an assumed volume for each oxide, which the added thickness mostly repeats.", "note": "This is one small glass. Its step scatters from glass to glass by 0.6 to 1.2 V, depending on the layer, so only the mean of many is a prediction. A state's shares are of its weight inside VASP's PAW spheres, and another division would give other shares.", "zero_of_the_shifts": "The blank only adds HfO₂ to HfO₂, which should shift nothing, yet its vacuum step lies 0.26 ± 0.05 V from that of the stack with no layer, for an unknown cause. So the zero of these shifts is unsure by about that much, and those from the blank were mostly more negative than the measured ones. This layer's mean shift is negative from the blank and positive from the stack with no layer, so the calculation doesn't show which way it moves a threshold.", "threshold_shift_of_all_cells_V": {"mean": -0.183, "standard_error": 0.09, "cells": 126, "mean_from_the_stack_with_no_layer": 0.083}, "left_out_of_the_mean_because": "the gap was under 0.2 eV", "r2SCAN": {"vacuum_step_hafnia_less_silica_eV": -2.787, "slab_gap_eV": 0.173, "highest_filled_state_shares": {"O": 0.96, "Si": 0.04, "Hf": 0.0, "W": 0.0, "Yb": 0.0}, "lowest_empty_state_shares": {"O": 0.17, "Si": 0.0, "Hf": 0.07, "W": 0.75, "Yb": 0.01}, "threshold_shift_V": 1.521, "largest_force_left_eV_per_angstrom": 0.081, "dopants": {"W": {"effective_coordination_number": 4.54, "oxygen_bond_angstrom": 1.849, "share_of_its_oxygens_on_Si": 0.15, "share_of_its_oxygens_on_Hf": 0.48}, "Yb": {"effective_coordination_number": 4.2, "oxygen_bond_angstrom": 2.16, "share_of_its_oxygens_on_Si": 0.62, "share_of_its_oxygens_on_Hf": 0.0}}, "Si_O_Si_bridges": 42, "oxygens_on_one_Si": 12, "O_O_bonds": 0}, "structure_from_the_learned_potentials": {"cell_angstrom": [10.5, 10.5, 30.0], "elements": "O O Si O O O O O O Si Si O Si Si Si O O O Si O O O Si O O O Si Si O O Si O O O Si O Si O O Si O O O O O Si O Si O Si Si O O Si Si Si O O O O O Si O O O O Si Si O O O O Hf O O Hf Hf O O Hf O O O Hf O O O O O O O O O Hf O O O Hf Hf O O Hf O Hf O O Hf O Hf O Hf O O O Hf O Hf Hf O O O O O Hf Hf O Hf Hf Hf Hf O O O O O O Hf O O O O Hf O O O W Yb O O O W O O O O O O O O O O Yb O O W W W O O O O O W", "tags": "01111011100000101111101111100001011011100010001001100011011011101101010121122121111122211211222211222111122221212111122222112112111111221122222211111111111111111111111111111", "positions_angstrom": [[4.499, 5.243, 7.886], [1.467, 6.23, 11.382], [7.898, 5.703, 9.944], [4.68, 7.207, 12.303], [2.585, 6.365, 17.164], [5.368, 9.921, 7.715], [7.276, 5.919, 16.104], [10.323, 2.432, 12.198], [8.036, 7.142, 10.7], [0.792, 3.009, 8.536], [7.914, 2.068, 6.262], [8.447, 5.785, 8.395], [2.76, 0.124, 5.521], [0.438, 2.083, 5.751], [8.818, 8.565, 10.725], [2.792, 8.955, 5.108], [2.796, 7.274, 14.583], [9.118, 9.024, 9.225], [1.172, 7.761, 10.912], [5.035, 9.533, 11.267], [5.983, 1.011, 12.373], [0.823, 3.657, 5.367], [2.077, 0.702, 9.637], [6.17, 0.853, 9.733], [7.771, 9.729, 11.407], [8.718, 4.619, 10.865], [1.473, 2.302, 12.216], [3.788, 9.513, 7.909], [1.086, 4.467, 7.817], [6.609, 2.054, 5.257], [2.963, 7.455, 5.939], [0.246, 9.048, 6.983], [4.731, 3.863, 5.631], [8.056, 2.118, 11.351], [4.788, 5.767, 9.403], [4.02, 1.155, 5.103], [2.601, 5.072, 11.541], [0.983, 7.878, 9.325], [4.573, 7.394, 9.71], [8.201, 5.135, 6.938], [9.337, 1.757, 5.508], [6.716, 5.608, 6.369], [10.269, 10.477, 15.131], [8.079, 3.522, 6.966], [2.84, 0.066, 7.141], [6.01, 0.874, 8.131], [6.3, 5.367, 9.852], [5.057, 2.26, 5.789], [9.622, 5.495, 6.168], [9.265, 3.064, 10.967], [6.34, 0.039, 11.105], [3.342, 8.028, 7.416], [1.396, 0.926, 5.061], [5.08, 5.308, 6.356], [3.786, 6.557, 18.158], [5.828, 5.295, 16.539], [7.493, 1.018, 7.452], [8.757, 4.006, 17.535], [3.363, 5.155, 12.976], [1.676, 6.366, 5.956], [3.69, 5.073, 10.354], [4.18, 8.154, 11.092], [10.07, 2.935, 9.568], [4.261, 6.503, 5.558], [3.346, 10.162, 9.399], [10.258, 8.379, 11.548], [0.707, 5.04, 6.305], [0.131, 9.101, 8.522], [0.707, 1.94, 7.333], [1.847, 3.673, 11.469], [5.08, 1.998, 7.402], [0.706, 10.464, 9.308], [9.037, 4.702, 23.4], [9.03, 2.112, 20.977], [9.013, 10.151, 21.213], [3.785, 2.115, 24.505], [7.285, 2.116, 24.507], [7.041, 2.464, 19.513], [5.534, 6.064, 24.88], [3.287, 10.481, 17.231], [1.942, 10.298, 21.285], [5.516, 10.428, 21.32], [4.695, 2.52, 20.588], [0.834, 7.211, 17.513], [0.281, 8.838, 23.124], [9.038, 3.259, 24.929], [3.785, 8.837, 23.121], [7.214, 4.987, 19.423], [6.908, 8.712, 16.699], [3.789, 6.116, 22.922], [9.256, 1.318, 17.084], [9.091, 7.516, 21.036], [7.279, 8.836, 23.122], [9.03, 9.95, 23.407], [7.283, 6.117, 22.922], [9.03, 0.816, 24.88], [2.144, 7.36, 21.197], [0.294, 1.013, 20.725], [5.533, 9.954, 23.41], [7.29, 3.587, 23.114], [2.034, 3.257, 24.923], [8.737, 3.611, 19.62], [5.509, 5.143, 21.269], [7.38, 6.408, 20.787], [9.149, 4.939, 21.139], [0.285, 6.118, 22.92], [5.538, 4.704, 23.398], [5.534, 0.819, 24.886], [0.282, 7.361, 24.51], [4.752, 0.674, 16.056], [3.784, 7.362, 24.51], [9.834, 6.451, 16.512], [9.029, 8.505, 24.934], [4.037, 0.127, 18.975], [0.445, 6.468, 20.843], [3.841, 7.879, 19.093], [9.076, 8.929, 19.515], [0.283, 2.114, 24.504], [2.033, 6.062, 24.876], [3.787, 3.586, 23.112], [2.033, 0.815, 24.877], [0.281, 0.867, 22.921], [0.803, 5.372, 19.02], [5.459, 3.891, 19.453], [7.28, 7.361, 24.511], [0.183, 2.834, 19.211], [3.999, 6.751, 20.968], [2.033, 9.949, 23.405], [5.896, 8.6, 18.633], [3.706, 0.849, 20.831], [7.66, 7.523, 18.854], [1.999, 2.222, 20.72], [7.232, 10.038, 19.242], [1.588, 9.089, 16.993], [3.791, 0.867, 22.923], [2.033, 8.505, 24.933], [7.276, 0.883, 20.78], [1.558, 1.072, 16.963], [7.281, 0.867, 22.923], [0.285, 3.587, 23.11], [5.53, 8.508, 24.939], [2.037, 4.701, 23.398], [9.034, 6.064, 24.878], [5.536, 3.261, 24.925], [1.906, 4.759, 21.21], [1.735, 3.771, 19.582], [3.817, 0.671, 12.705], [8.536, 7.974, 14.624], [5.495, 7.737, 14.694], [2.095, 0.976, 11.305], [4.198, 6.528, 14.001], [2.954, 3.29, 18.454], [6.926, 10.32, 14.58], [0.318, 7.838, 19.283], [8.072, 2.698, 14.756], [3.829, 5.426, 19.363], [5.793, 7.711, 20.619], [4.892, 5.242, 15.203], [2.123, 2.278, 9.209], [4.13, 9.717, 14.091], [2.596, 8.51, 11.368], [8.038, 1.21, 13.236], [9.488, 8.84, 17.251], [0.202, 3.346, 15.599], [0.134, 10.451, 16.821], [5.482, 9.586, 15.303], [8.299, 7.492, 16.218], [2.372, 1.982, 13.493], [10.411, 0.004, 18.997], [4.532, 8.907, 16.927], [5.658, 3.976, 17.399], [5.287, 6.529, 17.523], [9.167, 2.906, 16.189]]}, "structure_after_r2SCAN": {"cell_angstrom": [10.5, 10.5, 30.0], "elements": "O O Si O O O O O O Si Si O Si Si Si O O O Si O O O Si O O O Si Si O O Si O O O Si O Si O O Si O O O O O Si O Si O Si Si O O Si Si Si O O O O O Si O O O O Si Si O O O O Hf O O Hf Hf O O Hf O O O Hf O O O O O O O O O Hf O O O Hf Hf O O Hf O Hf O O Hf O Hf O Hf O O O Hf O Hf Hf O O O O O Hf Hf O Hf Hf Hf Hf O O O O O O Hf O O O O Hf O O O W Yb O O O W O O O O O O O O O O Yb O O W W W O O O O O W", "tags": "01111011100000101111101111100001011011100010001001100011011011101101010121122121111122211211222211222111122221212111122222112112111111221122222211111111111111111111111111111", "positions_angstrom": [[4.499, 5.243, 7.886], [1.559, 6.224, 11.422], [7.906, 5.7, 9.94], [4.757, 7.221, 12.356], [2.747, 6.44, 17.249], [5.368, 9.921, 7.715], [7.429, 5.923, 16.177], [10.312, 2.408, 12.189], [8.047, 7.13, 10.712], [0.792, 3.009, 8.536], [7.914, 2.068, 6.262], [8.447, 5.785, 8.395], [2.76, 0.124, 5.521], [0.438, 2.083, 5.751], [8.859, 8.536, 10.716], [2.792, 8.955, 5.108], [2.894, 7.265, 14.632], [9.172, 8.961, 9.214], [1.219, 7.75, 10.941], [5.075, 9.49, 11.223], [5.985, 0.948, 12.373], [0.823, 3.657, 5.367], [2.065, 0.695, 9.605], [6.172, 0.846, 9.735], [7.806, 9.716, 11.382], [8.729, 4.622, 10.872], [1.463, 2.244, 12.229], [3.788, 9.513, 7.909], [1.086, 4.467, 7.817], [6.609, 2.054, 5.257], [2.963, 7.455, 5.939], [0.329, 8.969, 6.973], [4.731, 3.863, 5.631], [8.031, 2.144, 11.333], [4.793, 5.713, 9.413], [4.02, 1.155, 5.103], [2.655, 5.034, 11.588], [1.049, 7.868, 9.359], [4.543, 7.327, 9.743], [8.201, 5.135, 6.938], [9.337, 1.757, 5.508], [6.716, 5.608, 6.369], [10.621, 10.352, 15.208], [8.079, 3.522, 6.966], [2.84, 0.066, 7.141], [6.01, 0.874, 8.131], [6.312, 5.341, 9.864], [5.057, 2.26, 5.789], [9.622, 5.495, 6.168], [9.265, 3.068, 10.961], [6.369, 0.005, 11.085], [3.342, 8.028, 7.416], [1.396, 0.926, 5.061], [5.08, 5.308, 6.356], [3.96, 6.637, 18.226], [5.972, 5.327, 16.608], [7.493, 1.018, 7.452], [8.837, 3.95, 17.638], [3.452, 5.134, 13.019], [1.676, 6.366, 5.956], [3.736, 4.98, 10.393], [4.212, 8.115, 11.116], [10.076, 2.925, 9.576], [4.261, 6.503, 5.558], [3.348, 10.164, 9.402], [10.288, 8.341, 11.566], [0.707, 5.04, 6.305], [0.183, 9.055, 8.491], [0.707, 1.94, 7.333], [1.876, 3.65, 11.576], [5.08, 1.998, 7.402], [0.708, 10.442, 9.288], [9.207, 4.823, 23.468], [9.204, 2.184, 21.042], [9.191, 10.231, 21.297], [3.956, 2.236, 24.574], [7.456, 2.237, 24.576], [7.161, 2.558, 19.687], [5.704, 6.185, 24.949], [3.494, 10.527, 17.324], [2.111, 10.41, 21.37], [5.686, 10.576, 21.402], [4.723, 2.676, 20.614], [0.995, 7.25, 17.637], [0.452, 8.959, 23.192], [9.208, 3.38, 24.998], [3.955, 8.958, 23.189], [7.382, 5.072, 19.513], [7.112, 8.74, 16.769], [3.959, 6.237, 22.99], [9.425, 1.29, 17.023], [9.261, 7.608, 21.126], [7.45, 8.957, 23.191], [9.2, 10.071, 23.475], [7.453, 6.238, 22.99], [9.201, 0.937, 24.948], [2.329, 7.437, 21.265], [0.455, 1.098, 20.802], [5.703, 10.075, 23.478], [7.46, 3.708, 23.182], [2.204, 3.378, 24.992], [8.871, 3.687, 19.715], [5.678, 5.245, 21.349], [7.564, 6.502, 20.862], [9.31, 5.033, 21.222], [0.456, 6.239, 22.989], [5.708, 4.825, 23.467], [5.704, 0.94, 24.954], [0.452, 7.482, 24.578], [4.932, 0.687, 16.114], [3.954, 7.483, 24.578], [10.004, 6.459, 16.65], [9.199, 8.626, 25.003], [4.224, 0.225, 19.066], [0.623, 6.575, 20.931], [4.047, 7.951, 19.173], [9.256, 9.0, 19.592], [0.454, 2.235, 24.572], [2.203, 6.183, 24.945], [3.958, 3.707, 23.18], [2.204, 0.936, 24.945], [0.451, 0.988, 22.989], [0.966, 5.497, 19.092], [5.622, 3.992, 19.538], [7.45, 7.482, 24.579], [0.31, 2.953, 19.263], [4.181, 6.834, 21.032], [2.203, 10.07, 23.473], [6.1, 8.659, 18.697], [3.863, 0.96, 20.904], [7.846, 7.589, 18.954], [2.137, 2.295, 20.752], [7.408, 10.102, 19.324], [1.817, 9.12, 17.179], [3.961, 0.988, 22.991], [2.203, 8.626, 25.001], [7.466, 0.941, 20.861], [1.78, 1.113, 17.056], [7.451, 0.988, 22.992], [0.456, 3.708, 23.178], [5.701, 8.629, 25.007], [2.207, 4.822, 23.467], [9.204, 6.185, 24.947], [5.706, 3.382, 24.993], [2.057, 4.847, 21.294], [1.881, 3.863, 19.637], [3.793, 0.567, 12.642], [8.748, 7.91, 14.666], [5.618, 7.735, 14.746], [2.058, 0.961, 11.276], [4.295, 6.498, 14.044], [3.044, 3.392, 18.445], [7.074, 10.292, 14.579], [0.493, 7.932, 19.393], [8.193, 2.714, 14.773], [3.993, 5.505, 19.44], [5.978, 7.798, 20.7], [5.022, 5.25, 15.284], [2.121, 2.286, 9.218], [4.259, 9.744, 14.124], [2.643, 8.515, 11.428], [7.999, 1.266, 13.206], [9.695, 8.848, 17.344], [0.327, 3.41, 15.66], [0.367, 10.457, 16.913], [5.618, 9.573, 15.328], [8.477, 7.495, 16.286], [2.344, 1.841, 13.501], [10.551, 0.095, 19.087], [4.73, 8.942, 17.018], [5.814, 4.024, 17.506], [5.458, 6.571, 17.593], [9.284, 2.928, 16.221]]}, "run_times": ["melt and quench of 2 cells with the learned potential PET-MAD, 64 runs (173 atoms): 2,274 to 6,916 s each on 4 vCPUs (AMD EPYC, Intel Xeon).", "r²SCAN relaxation in VASP, 128 runs (173 atoms): 1,358 to 14,206 s each on 16 vCPUs (AMD EPYC, Intel Xeon).", "HSE06 single point in VASP, 4 runs (173 atoms): 2,264 to 3,886 s each on 16 vCPUs (AMD EPYC, Intel Xeon)."]}